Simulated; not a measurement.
{"formula": "Y4NiTe2Se", "space_group": "P2/m", "property": "electric field gradients and quadrupole couplings", "method": {"name": "r²SCAN+rVV10", "program": "our DFT code", "known_error": "In our tests on 74 crystals, 83 quadrupole couplings of various elements lay typically 10% from the measured ones, and within 25% four times in five, though small ones can be far off."}, "notes": ["The gradients are for atoms at rest. Vzz is the tensor's principal value of largest size. A coupling is the size of eQVzz/h, for the isotope's tabulated quadrupole moment Q (Stone, IAEA, INDC(NDS)-0833, 2021). A site's number counts its element's sites in the structure's order.", "Spin–orbit coupling is left out, which can move the gradients at and beside Te. In our tests it moved some heavy elements' by next to nothing, and Bi's in Bi₂Se₃ by over half.", "The gradient at Ni is less sure than the known error says. In our repeats of gradients over 0.3 × 10²¹ V/m² that passed our other checks, our DFT code's and VASP's sizes differed by over a quarter at 17 of 48 sites of Ni and 12 of 44 of Ir, against 4% of all others."], "caution": "Some of these results are doubtful; see the notes after them.", "structure": {"cell": {"a": 7.327, "b": 4.052, "c": 7.42, "beta": 108.48}, "sites": [["Y", "2m", 0.2477, 0, 0.7788], ["Y", "2n", 0.215, 0.5, 0.2047], ["Ni", "1a", 0, 0, 0], ["Te", "1f", 0, 0.5, 0.5], ["Te", "1g", 0.5, 0, 0.5], ["Se", "1e", 0.5, 0.5, 0]], "relaxed_in": "r²SCAN+rVV10", "starting_structure": "a calculated one from the Alexandria database"}, "values": {"sites": {"Y1": {"Vzz_1e21_V_per_m2": -3.91, "asymmetry": 0.18}, "Y2": {"Vzz_1e21_V_per_m2": -2.07, "asymmetry": 0.45}, "Ni": {"Vzz_1e21_V_per_m2": -6.22, "asymmetry": 0.36, "Vzz_axis": "towards a neighbouring Y", "isotope": "61Ni", "quadrupole_coupling_size_MHz": 24.4, "highest_NQR_line_MHz": 12.4}, "Te1": {"Vzz_1e21_V_per_m2": 4.6, "asymmetry": 0.25}, "Te2": {"Vzz_1e21_V_per_m2": -7.85, "asymmetry": 0.85}, "Se": {"Vzz_1e21_V_per_m2": -1.62, "asymmetry": 0.28}}}, "ground_state": {"method": "r²SCAN+rVV10", "program": "our DFT code", "energy_above_hull_meV_per_atom": 47, "magnetic_order": "none"}, "notes_on_the_results": {"notes": ["By Löwdin's projections, Ni's d orbitals hold 8.87 electrons, and dxy + dx²−y² − (dxz + dyz)/2 − dz² is +0.03, with z along the axis of Vzz. These counts move charge from anions to cations, so they compare only between sites with like neighbours, and to about 0.03 electron. A positive imbalance makes Vzz more positive, but uneven p orbitals, which aren't counted, often outweigh it.", "At Y1, Y2, Te1, Te2 and Se, a coarser mesh of k-points may change the gradient by up to a quarter, or by 0.04 × 10²¹ V/m² where it is small.", "Where the asymmetry is near 1, Vzz's sign and axis say little."]}, "run_times": {"this_property": ["Our DFT code, r²SCAN+rVV10 single point with electric field gradients, 2 runs (8 atoms): 28 s (936 k-points) and 46 s (1,936 k-points) on 16 vCPUs (AMD EPYC).", "Our DFT code, r²SCAN+rVV10 single point (8 atoms, 420 k-points): 22 s on 16 vCPUs (AMD EPYC).", "Together these used 26 vCPU-minutes."]}}